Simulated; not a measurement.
{"formula": "CaSnSiO5", "space_group": "C2/c", "property": "the thermal expansion, the Grüneisen parameter, and the volume and bulk modulus when warm", "method": {"name": "quasi-harmonic phonons, starting from the crystal as relaxed in r²SCAN", "program": "The DFT code; the learned potential PET-OMAD; the learned potential PET-MAD; the learned potential PET-OMat", "settings": {"functional": "PBEsol", "axes": false}, "run_in": "PBEsol", "in_general": "Phonons at a few wavevectors are calculated with the crystal pulled and pushed, after relaxing it in the chosen functional. Grüneisen's relation gives the expansion, at the volume of 0 K. Further anharmonicity and magnetic disorder are left out. For 50 simple crystals at 300 K, PBEsol and r²SCAN were typically 5–10% off measurement, and one time in ten a quarter off (Adachi, 2009; Corruccini and Gniewek, 1961; others). The DFT code gives the forces and stresses. Our own scripts take the compliance and the phonons by finite differences, and sum over the modes. Learned potentials, on structures that they relaxed, usually guide the choice of wavevectors and swelling."}, "structure": {"cell": {"a": 6.696, "b": 8.902, "c": 7.172, "beta": 113.5}, "sites": [["Ca", "4e", 0, 0.3369, 0.25], ["Sn", "4a", 0, 0, 0], ["Si", "4e", 0, 0.6813, 0.25], ["O", "4e", 0, 0.0876, 0.25], ["O", "8f", 0.1093, 0.2131, 0.628], ["O", "8f", 0.1752, 0.4334, 0.9123]], "relaxed_in": "r²SCAN", "starting_structure": "a measured one from the Crystallography Open Database"}, "values": {"mean_linear_thermal_expansion_at_300_K_by_PBEsol_in_10⁻⁶/K": null, "mean_linear_thermal_expansion_from_300_to_1000_K_by_PBEsol_in_10⁻⁶/K": null, "mean_Grüneisen_parameter_at_300_K_by_PBEsol": null, "thermal_pressure_coefficient_at_300_K_by_PBEsol_in_MPa/K": null, "Reuss_bulk_modulus_at_300_K_by_PBEsol_in_GPa": null, "heat_capacity_at_constant_pressure_at_300_K_by_PBEsol_in_J/(K·mol_of_atoms)": null, "volume_at_300_K_with_vibrations_by_PBEsol_in_Å³_per_atom": null, "mean_linear_thermal_expansion_at_300_K_in_the_full_quasi-harmonic_approximation_by_PBEsol_in_10⁻⁶/K": null, "share_of_the_positive_part_of_the_expansion_at_300_K_that_modes_with_a_negative_Grüneisen_parameter_cancel_by_PBEsol_in_%": null}, "notes_on_the_results": {"notes": ["Thermal expansion, quasi-harmonic to first order, in the DFT code with PBEsol, after relaxing the crystal again in that method, to 12.25 Å³ per atom. The expansion isn't settled, since some of its modes have next to no frequency."]}, "run_times": {"this_calculation": ["PBEsol single point, 32 runs (16 atoms): from 5 s (48 k-points) to 12 s (245 k-points) on 4 vCPUs (AMD EPYC), summing to 3.7 min.", "PBEsol single point, 55 runs: from 7 s (16 atoms, 245 k-points) to 67 s (64 atoms, 20 k-points) on 16 vCPUs, summing to 17 min.", "PBEsol relaxation (16 atoms, 48 k-points, 5 steps): 8 s on 4 vCPUs (AMD EPYC).", "The learned potential PET-OMAD, relaxation, and quasi-harmonic phonons in supercells (16-atom unit cell): 2.2 min on 4 vCPUs (AMD EPYC).", "The learned potential PET-MAD, relaxation, and quasi-harmonic phonons in supercells (16-atom unit cell): 3.1 min on 4 vCPUs (AMD EPYC).", "The learned potential PET-OMat, relaxation, and quasi-harmonic phonons in supercells (16-atom unit cell): 2.2 min on 4 vCPUs (AMD EPYC).", "The learned potential PET-MAD, search for soft phonons and shears in small supercells, with nothing relaxed (16-atom unit cell, 6 irreducible q-points): 51 s on 4 vCPUs (AMD EPYC).", "The learned potential PET-OMat, search for soft phonons and shears in small supercells, with nothing relaxed (16-atom unit cell, 6 irreducible q-points): 42 s on 4 vCPUs (AMD EPYC).", "Together these used 5.4 vCPU-hours."]}}